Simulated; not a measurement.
{"material": "GaN with Sr on 4.17% of the cation sites and Zr on 4.17% of the cation sites, stress-free", "wanted": "its permittivity, stiffness and piezoelectric constants", "series": ["GaN with 2 X on cation sites and 2 Zr on cation sites, in a cell of 48 formula units, stress-free: the element X changes", "GaN with 2 Sr on cation sites and 2 X on cation sites, in a cell of 48 formula units, stress-free: the element X changes", "GaN with n Sr on cation sites and n Zr on cation sites, in a cell of 48 formula units, stress-free: the number n changes"], "method": "Plane-wave PAW DFT in our DFT code, at 0 K, in a neutral periodic cell of 48 formula units, Ga44Sr2Zr2N48, with a smooth cutoff centred at 570 eV (510 in HSE06). Structures were searched with the learned potential PET-MAD, and relaxed on the forces of r²SCAN+rVV10. The cations are in one fixed quasi-random arrangement. The cell's a and c are relaxed, and it keeps its hexagonal shape. Values in r²SCAN, PBEsol, LDA and HSE06 are each relaxed again in that functional, on its own lattice. Gaps are between the last filled and the first empty level on four k-points that include Γ, after a search for lower electronic states. Optical permittivities and Born charges are by perturbation theory, on k-points that our DFT code refines. The ions' harmonic response, the stiffness and the Berry phases are by finite differences on a shifted 2×2×2 k-mesh, and in HSE06 on those four points.", "definitions": "Permittivities are relative and at fixed strain, stiffnesses are at fixed field, and piezoelectric constants are the proper ones. All are those of one domain, with no part from moving walls, hopping defects or a change of phase. Axis 3 is c, from a cation to the anion that it bonds along c, and the tensors are averaged about it. d33f = e33/C33 and e31f = e31 − e33·C13/C33 are a clamped film's, kt² = e33²/(e33² + ε₀·ε33·C33), and the sound speed is the longitudinal one at open circuit. The effective polar frequency is that at which one vibration with all the Born charges' strength would give the ions' part of the permittivity. The shifts are means along axis 3, for a field or a strain along it, and linearity is tested only there. Coordinations are Hoppe's effective ones.", "known_errors": ["Mean errors of r²SCAN+rVV10 against measurements at room temperature, with marks that were set beforehand: undoped wurtzites' stiffness, 5% on 15 values (mark 10%); undoped wurtzites' piezoelectric constants, 17% on 6 values (mark 20%); undoped wurtzites' static permittivity, 8% on 5 values (mark 15%); d33 in wurtzite alloys other than AlScN, 57% on 4 values (mark 30%), which misses; their gain in d33, 37% on 6 changes with doping (mark 50%); wurtzites' optical permittivity, 12% on 11 values (mark 10%) and 37% on 5 changes with doping (mark 50%), which misses.", "For GaN alone, the sizes were off by these amounts: static permittivity +0 to +1% (2 values); stiffness −2 to +5% (5 values); optical permittivity +1% (1 value).", "Most alloys' measured values are films' or resonators', and laboratories differ by up to about half, so that error may not all be the method's. Strained films, GaN's piezoelectric constants and hosts other than AlN, GaN and ZnO weren't checked against measurements.", "Against denser k-meshes, in three alloys, the semilocal permittivities, stiffnesses and e33 moved by 0.2% at most, and the shears' e by under 2%.", "In 8 polar cells VASP, along our DFT code's patterns of shifts, differed on average by 12.6% in the ions' part of ε33, 1.2% in e33 and 0.3% in C33.", "In 12 nitride alloys, the standard deviation between two or three quasi-random arrangements was 0 to 8% in e33, 1 to 12% in d33f and 0 to 5% in ε33."], "phases": {"wurtzite": {"static_permittivity_33": {"r²SCAN+rVV10": 11.73, "r²SCAN": 11.82, "PBEsol": 12.45, "LDA": 11.97, "HSE06": 11.42}, "static_permittivity_11": {"r²SCAN+rVV10": 10.21, "r²SCAN": 10.27, "PBEsol": 10.82, "LDA": 10.44, "HSE06": 9.86}, "optical_permittivity_33": {"r²SCAN+rVV10": 5.8, "r²SCAN": 5.79, "PBEsol": 6.33, "LDA": 6.14, "HSE06": 5.42}, "optical_permittivity_11": {"r²SCAN+rVV10": 5.62, "r²SCAN": 5.61, "PBEsol": 6.12, "LDA": 5.95, "HSE06": 5.26}, "e33_C_per_m2": {"r²SCAN+rVV10": 0.98, "r²SCAN": 0.91, "PBEsol": 0.95, "LDA": 1.03, "HSE06": 0.96}, "e31_C_per_m2": {"r²SCAN+rVV10": -0.45, "r²SCAN": -0.41, "PBEsol": -0.44, "LDA": -0.48, "HSE06": -0.42}, "e15_C_per_m2": {"r²SCAN+rVV10": -0.33, "r²SCAN": -0.3, "PBEsol": -0.31, "LDA": -0.34, "HSE06": -0.3}, "d33_pm_per_V": {"r²SCAN+rVV10": 4.1, "r²SCAN": 3.8, "PBEsol": 4.3, "LDA": 4.3, "HSE06": 4.0}, "d31_pm_per_V": {"r²SCAN+rVV10": -1.9, "r²SCAN": -1.8, "PBEsol": -2.0, "LDA": -2.1, "HSE06": -1.8}, "d15_pm_per_V": {"r²SCAN+rVV10": -3.9, "r²SCAN": -3.5, "PBEsol": -3.8, "LDA": -4.0, "HSE06": -3.4}, "d33f_pm_per_V": {"r²SCAN+rVV10": 2.9, "r²SCAN": 2.74, "PBEsol": 3.0, "LDA": 3.02, "HSE06": 2.85}, "e31f_C_per_m2": {"r²SCAN+rVV10": -0.75, "r²SCAN": -0.69, "PBEsol": -0.74, "LDA": -0.81, "HSE06": -0.71}, "thickness_coupling_kt2_percent": {"r²SCAN+rVV10": 2.7, "r²SCAN": 2.3, "PBEsol": 2.5, "LDA": 2.8, "HSE06": 2.6}, "C33_GPa": {"r²SCAN+rVV10": 337, "r²SCAN": 334, "PBEsol": 318, "LDA": 339, "HSE06": 336}, "C11_GPa": {"r²SCAN+rVV10": 320, "r²SCAN": 318, "PBEsol": 303, "LDA": 322, "HSE06": 324}, "C12_GPa": {"r²SCAN+rVV10": 135, "r²SCAN": 130, "PBEsol": 127, "LDA": 137, "HSE06": 131}, "C13_GPa": {"r²SCAN+rVV10": 105, "r²SCAN": 102, "PBEsol": 100, "LDA": 108, "HSE06": 104}, "C44_GPa": {"r²SCAN+rVV10": 84, "r²SCAN": 85, "PBEsol": 80, "LDA": 84, "HSE06": 88}, "sound_speed_along_c_km_per_s": {"r²SCAN+rVV10": 7.59, "r²SCAN": 7.56, "PBEsol": 7.38, "LDA": 7.53, "HSE06": 7.6}, "gap_eV": {"r²SCAN+rVV10": 1.98, "r²SCAN": 1.98, "PBEsol": 1.52, "LDA": 1.73, "HSE06": 2.88}, "lattice_constants_A": {"r²SCAN+rVV10": [3.229, 5.217], "r²SCAN": [3.236, 5.229], "PBEsol": [3.233, 5.225], "LDA": [3.203, 5.179], "HSE06": [3.236, 5.221]}, "what_explains_them_in_r²SCAN+rVV10": {"c_over_a": 1.616, "mean_u": 0.3787, "least_and_most_buckling_of_a_column_A": [0.41, 0.71], "volume_per_cation_site_A3": 23.55, "density_g_per_cm3": 6.02, "by_element": {"Ga": {"coordination": 4.0, "bond_A": 1.952, "bader_charge_e": 1.65, "born_charge_11_33_e": [2.66, 2.8], "shift_against_N_pm_per_MV_per_cm": 0.26, "shift_against_N_pm_per_percent_of_strain": 0.77}, "Sr": {"coordination": 4.0, "bond_A": 2.369, "bader_charge_e": 1.44, "born_charge_11_33_e": [2.3, 2.41], "shift_against_N_pm_per_MV_per_cm": 0.22, "shift_against_N_pm_per_percent_of_strain": 3.04}, "Zr": {"coordination": 4.0, "bond_A": 2.063, "bader_charge_e": 2.32, "born_charge_11_33_e": [3.81, 4.35], "shift_against_N_pm_per_MV_per_cm": 0.43, "shift_against_N_pm_per_percent_of_strain": 2.62}, "N": {"coordination": 3.8, "bond_A": 1.957, "bader_charge_e": -1.67, "born_charge_11_33_e": [-2.69, -2.84]}}, "largest_shear_stress_that_the_held_shape_leaves_GPa": 0.6, "effective_polar_frequency_11_33_per_cm": [533, 495], "ions'_part_of_the_permittivity_33": {"linear": 5.93, "between fields of ±1 MV/cm": 5.94}, "with_the_ions_clamped": {"e33_C_per_m2": -0.87, "C33_GPa": 424}, "ions'_part_of_e33_C_per_m2": {"linear": 1.85, "between strains of ±0.5%": 1.85}}}}, "changes": {"from": "GaN, stress-free", "the wurtzite phase's static permittivity along c": {"r²SCAN+rVV10": 1.19, "r²SCAN": 1.19, "PBEsol": 1.26, "LDA": 1.27, "HSE06": 1.14, "methods_agree_on_the_sign": "yes"}, "the wurtzite phase's e33, in C/m²": {"r²SCAN+rVV10": 0.19, "r²SCAN": 0.18, "PBEsol": 0.2, "LDA": 0.22, "HSE06": 0.19, "methods_agree_on_the_sign": "yes"}, "the wurtzite phase's d33 with its plane clamped, in pm/V": {"r²SCAN+rVV10": 0.94, "r²SCAN": 0.92, "PBEsol": 1.04, "LDA": 1.04, "HSE06": 0.93, "methods_agree_on_the_sign": "yes"}, "the wurtzite phase's thickness coupling kt², in %": {"r²SCAN+rVV10": 1.1, "r²SCAN": 0.9, "PBEsol": 1.0, "LDA": 1.1, "HSE06": 1.0, "methods_agree_on_the_sign": "yes"}, "the wurtzite phase's C33, in GPa": {"r²SCAN+rVV10": -67, "r²SCAN": -65, "PBEsol": -64, "LDA": -70, "HSE06": -65, "methods_agree_on_the_sign": "yes"}}, "r²SCAN+rVV10_structure_of_the_wurtzite_phase": {"cell_A": [[9.686, 0.0, 0.0], [0.0, 11.184, 0.0], [0.0, 0.0, 10.434]], "fractional_positions": {"Ga": "0.9989 0.0021 0.0009; 0.1651 0.2510 0.9972; 0.0009 0.1669 0.2500; 0.1576 0.4138 0.2469; 0.9986 0.9986 0.5001; 0.1607 0.2539 0.5000; 0.9994 0.1671 0.7490; 0.1615 0.4181 0.7500; 0.9987 0.5001 0.9986; 0.1644 0.7487 0.9997; 0.0034 0.6659 0.2521; 0.1614 0.9160 0.2477; 0.9904 0.4999 0.5041; 0.1583 0.7529 0.5016; 0.9994 0.6648 0.7495; 0.1615 0.9154 0.7586; 0.3323 0.0001 0.9992; 0.5021 0.2479 0.0070; 0.3302 0.1740 0.2456; 0.5049 0.4102 0.2466; 0.5054 0.2477 0.4943; 0.3320 0.1586 0.7553; 0.3317 0.5009 0.0115; 0.4970 0.7498 0.9941; 0.3276 0.6741 0.2487; 0.5024 0.9201 0.2453; 0.5057 0.7520 0.5047; 0.3264 0.6707 0.7482; 0.5005 0.9154 0.7570; 0.6690 0.0004 0.9992; 0.8331 0.2484 0.9986; 0.6706 0.1635 0.2503; 0.8382 0.4111 0.2517; 0.6732 0.9958 0.4996; 0.8335 0.2468 0.5005; 0.6661 0.1573 0.7462; 0.8361 0.4157 0.7512; 0.6695 0.4984 0.0037; 0.8376 0.7531 0.9962; 0.8379 0.9223 0.2521; 0.6795 0.4994 0.5036; 0.8375 0.7534 0.5040; 0.6731 0.6690 0.7506; 0.8370 0.9175 0.7503", "Sr": "0.3390 0.0093 0.4979; 0.4960 0.4100 0.7520", "Zr": "0.3272 0.4998 0.4793; 0.6673 0.6719 0.2490", "N": "0.9995 0.0039 0.1869; 0.1620 0.2518 0.1830; 0.0000 0.1649 0.4389; 0.1437 0.4159 0.4330; 0.0009 0.0019 0.6894; 0.1676 0.2504 0.6900; 0.9997 0.1672 0.9368; 0.1680 0.4188 0.9399; 0.9971 0.5015 0.1863; 0.1637 0.7490 0.1862; 0.9962 0.6627 0.4401; 0.1408 0.9050 0.4280; 0.9984 0.4986 0.6911; 0.1610 0.7531 0.6901; 0.9995 0.6655 0.9377; 0.1625 0.9151 0.9472; 0.3316 0.0025 0.1934; 0.5049 0.2448 0.1923; 0.3299 0.2107 0.4222; 0.5181 0.4169 0.4407; 0.3292 0.9917 0.7240; 0.4975 0.2118 0.6727; 0.3340 0.1695 0.9442; 0.4991 0.4178 0.9788; 0.3306 0.5011 0.2064; 0.4895 0.7531 0.1812; 0.3331 0.6815 0.4362; 0.5330 0.9005 0.4241; 0.3023 0.5156 0.6700; 0.5002 0.7479 0.6927; 0.3312 0.6646 0.9383; 0.5028 0.9163 0.9450; 0.6710 0.9996 0.1856; 0.8347 0.2482 0.1874; 0.6709 0.1617 0.4366; 0.8351 0.4112 0.4377; 0.6694 0.9914 0.6889; 0.8312 0.2485 0.6890; 0.6663 0.1665 0.9365; 0.8333 0.4151 0.9400; 0.6732 0.4955 0.1936; 0.8442 0.7565 0.1860; 0.6719 0.6649 0.4455; 0.8365 0.9162 0.4389; 0.6937 0.5128 0.6838; 0.8378 0.7536 0.6910; 0.6685 0.6668 0.9437; 0.8348 0.9180 0.9381"}}, "run_times": ["one phase's search with PET-MAD, and its r²SCAN+rVV10 relaxations in our DFT code, 2 runs (96 atoms): 116 to 407 s each on 8 vCPUs (Intel Xeon).", "r²SCAN+rVV10 relaxations and responses to fields and strains, for 1 phase, in our DFT code (96 atoms): 8,716 s on 16 vCPUs (Intel Xeon).", "the phases relaxed again in r²SCAN, in our DFT code, with steps from PET-MAD (96 atoms): 44 s on 8 vCPUs (AMD EPYC).", "r²SCAN relaxations and responses to fields and strains, for 1 phase, in our DFT code (96 atoms): 3,303 s on 16 vCPUs (AMD EPYC).", "the phases relaxed again in PBEsol, in our DFT code, with steps from PET-MAD (96 atoms): 65 s on 8 vCPUs (Intel Xeon).", "PBEsol relaxations and responses to fields and strains, for 1 phase, in our DFT code (96 atoms): 72 s on one H100.", "the phases relaxed again in LDA, in our DFT code, with steps from PET-MAD (96 atoms): 45 s on 8 vCPUs (AMD EPYC).", "LDA relaxations and responses to fields and strains, for 1 phase, in our DFT code (96 atoms): 1,464 s on 16 vCPUs (AMD EPYC).", "HSE06 relaxations and responses to fields and strains, for 1 phase, in our DFT code (96 atoms): 10,356 s on 16 vCPUs (Intel Xeon)."]}